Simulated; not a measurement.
{"formula": "Ca5Si2O8(CO3)", "space_group": "P2_1/c", "property": "Bader charges", "method": {"name": "r²SCAN, with Bader's analysis of the density", "program": "our DFT code", "known_error": "In our tests on over 100 crystals, our DFT code's and VASP's mean charges of an element differed by 0.01 e in the median, and by about 0.3 e at most, in perchlorates, where our DFT code's match a calculation with all the electrons."}, "notes": ["Sites are numbered by element in the order of the structure's list, and are given only where an element's atoms differ by 0.05 e or more.", "A Bader charge is not an oxidation state: in a salt it's usually smaller, and in an alloy it also counts how the atoms share the space.", "Our own script averages the atoms' charges, and gives any maximum of the density on a bond between two like atoms of a non-metal or metalloid to those atoms.", "The remaining notes are on the crystal's structure and ground state.", "The gap in r²SCAN is typically 20 to 30% too narrow, by our tests."], "values": {"mean_charges_e": {"Ca": 1.62, "Si": 3.3, "C": 2.37, "O": -1.55}, "charges_of_unlike_sites_e": {"O1": -1.62, "O2": -1.62, "O3": -1.35, "O4": -1.63, "O5": -1.63, "O6": -1.35, "O7": -1.35, "O8": -1.63, "O9": -1.62, "O10": -1.64, "O11": -1.63}, "mean_basin_volumes_Å3": {"Ca": 11.7, "Si": 2.8, "C": 3.3, "O": 15.7}}, "structure": {"cell": {"a": 14.145, "b": 6.687, "c": 10.456, "beta": 101.35}, "sites": [["Ca", "4e", 0.0445, 0.0608, 0.2602], ["Ca", "4e", 0.111, 0.7418, 0.0323], ["Ca", "4e", 0.3262, 0.0082, 0.1333], ["Ca", "4e", 0.3308, 0.0086, 0.5458], ["Ca", "4e", 0.4264, 0.6599, 0.3595], ["Si", "4e", 0.1044, 0.2497, 0.0266], ["Si", "4e", 0.4434, 0.223, 0.3666], ["C", "4e", 0.2196, 0.6994, 0.3114], ["O", "4e", 0.0305, 0.1617, 0.8991], ["O", "4e", 0.0337, 0.1523, 0.6162], ["O", "4e", 0.1288, 0.7181, 0.2924], ["O", "4e", 0.1653, 0.0686, 0.1095], ["O", "4e", 0.17, 0.0766, 0.4769], ["O", "4e", 0.2638, 0.6974, 0.2141], ["O", "4e", 0.2703, 0.688, 0.4289], ["O", "4e", 0.3887, 0.1667, 0.7349], ["O", "4e", 0.4031, 0.505, 0.8607], ["O", "4e", 0.418, 0.1641, 0.9948], ["O", "4e", 0.4406, 0.7415, 0.1265]], "relaxed_in": "r²SCAN", "starting_structure": "a measured one from the Crystallography Open Database"}, "ground_state": {"method": "r²SCAN", "program": "our DFT code", "energy_above_hull_meV_per_atom": 0, "magnetic_order": "none"}, "run_times": {"this_property": ["Our DFT code, r²SCAN single point with Bader charges (76 atoms, 50 k-points): 66 s on 16 vCPUs (AMD EPYC)."]}}